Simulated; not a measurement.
{"formula": "LaPd5Au2", "space_group": "I4/mmm", "property": "relaxed structure and formation energy", "method": {"name": "r²SCAN", "program": "dft", "known_error": "On alloys and other crystals with few anions or none in our tests, it missed measured formation enthalpies by 0.05 eV per atom and volumes by 1.5% on average. Its competing phases and elements may have used any of our builds. Put on one zero, their energies agreed within 0.13 meV per atom in nine of ten, but about one magnetic run in fifty ended in another state."}, "notes": ["A learned potential took the relaxation's first steps, and DFT finished it. No distortion of lower symmetry was looked for, except any that an order of spins or orbitals brings, so the crystal may be unstable against one.", "The values with spin–orbit coupling rest on a further run, with no atom moved. All the others leave it out.", "The hull is built from a list of measured and predicted phases of these elements, in the same method. Most of those were relaxed by a learned potential and then loosely by DFT, which in a few left the potential's cell as it was.", "In our tests the cohesive energies of 22 transition metals missed by 0.4 eV per atom on average, and a compound carries its elements' errors in proportion.", "The states at the Fermi level are averaged over about 0.1 eV.", "A label such as Pd1 counts that element's sites, in the structure's order.", "The formation energy is relative to double hcp La, fcc Pd (ferromagnetic in r²SCAN, unlike the real metal; the moments lower that metal by about 10 meV per Pd atom) and fcc Au.", "Our list of phases has no other structure of this formula, so none was compared."], "structure": {"cell": {"a": 4.234, "c": 15.538}, "sites": [["La", "2a", 0, 0, 0], ["Pd", "2b", 0, 0, 0.5], ["Pd", "8g", 0, 0.5, 0.1309], ["Au", "4e", 0, 0, 0.2521]], "relaxed_in": "r²SCAN", "before_relaxation": {"source": "a calculated one from the Alexandria database", "space_group": "I4/mmm", "cell": {"a": 4.268, "c": 15.673}, "sites": [["La", "2a", 0, 0, 0], ["Pd", "2b", 0, 0, 0.5], ["Pd", "8g", 0, 0.5, 0.1303], ["Au", "4e", 0, 0, 0.2516]]}}, "values": {"formation_energy_eV_per_atom": -0.459, "energy_above_hull_meV_per_atom": 53, "cohesive_energy_eV_per_atom": 4.37, "band_gap_eV": 0.0, "states_at_fermi_level_per_eV_per_atom": 0.26, "unenhanced_sommerfeld_coefficient_mJ_per_K2_per_mol_of_atoms": 0.6, "density_g_per_cm3": 12.7, "volume_Å3_per_atom": 17.41, "magnetic_order": "none", "formation_energy_with_spin_orbit_eV_per_atom": -0.457, "band_gap_with_spin_orbit_eV": 0.0, "states_at_fermi_level_with_spin_orbit_per_eV_per_atom": 0.27, "dimensions_of_bonding": 3, "is_polar": false, "nearest_neighbours_Å": {"Pd–Au": 2.79, "La–Pd": 2.94, "Pd–Pd": 2.94}, "neighbours": {"La": "12 Pd (8 at 2.94 and 4 at 2.99 Å) [cuboctahedron]", "Pd1": "8 Pd at 2.94 Å and 4 La at 2.99 Å [cuboctahedron]", "Pd2": "4 Au (2 at 2.79 and 2 at 2.83 Å), 2 La at 2.94 Å and 6 Pd (2 at 2.94 and 4 at 2.99 Å) [cuboctahedron]", "Au": "8 Pd (4 at 2.79 and 4 at 2.83 Å) and 4 Au at 2.99 Å [cuboctahedron]"}, "shortest_distances_of_other_pairs_Å": {"La–Au": 3.92}, "lowest_mixture_of_other_formulas": [{"formula": "LaPd4Au", "space_group": "Cmmm", "share_of_atoms": 0.75, "formation_energy_eV_per_atom": -0.644, "structure_is_by_analogy": true}, {"formula": "PdAu", "space_group": "I4_1/amd", "share_of_atoms": 0.25, "formation_energy_eV_per_atom": -0.111, "structure_is_from": "our own calculations"}], "energy_above_that_mixture_meV_per_atom": 53}, "notes_on_the_results": {"notes": ["The relaxed crystal is itself among the listed phases, one from Alexandria.", "No lower state came from starting with parallel spins."]}, "run_times": {"relaxation_and_ground_state": ["The learned potential PET-MAD, first guess at the structure, which DFT may not use (8 atoms): 15 s on 4 vCPUs (AMD EPYC).", "r²SCAN single point, 5 runs (8 atoms): from 8 s (243 k-points, light settings) to 20 s (800 k-points) on 4 vCPUs (AMD EPYC), summing to 64 s.", "r²SCAN relaxation (8 atoms, 400 k-points, 6 steps): 9 s on 16 vCPUs (AMD EPYC).", "r²SCAN single point with band energies (8 atoms, 400 k-points, bands at 172 k-points): 13 s on 16 vCPUs (AMD EPYC).", "r²SCAN single point with density of states (8 atoms, 147 k-points, 1,176-point k-mesh for the density of states): 18 s on 4 vCPUs (AMD EPYC).", "r²SCAN+SOC single point with density of states (8 atoms, 147 k-points, 1,176-point k-mesh for the density of states): 24 s on 16 vCPUs (AMD EPYC).", "Together these used 19 vCPU-minutes."]}}